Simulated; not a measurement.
{"formula": "C16H18Cl2N4", "space_group": "P-1", "property": "spin–orbit splittings at the band edges", "method": {"name": "r²SCAN with spin–orbit coupling", "program": "dft", "known_error": "In our tests on 11 semiconductors with no atom heavier than tellurium, r²SCAN's split-off energies were typically 5% under the measured ones (in Carrier and Wei, arXiv:cond-mat/0403409), while its gaps are usually too narrow, and its spin splittings have had only one test against measurement (Sakano et al., arXiv:1205.3005)."}, "notes": ["The bands, and so the gap, were made self-consistent with spin–orbit coupling, with no atom moved.", "The crystal has an inversion, which with time reversal keeps every level twofold, so no band's spins are split.", "Coordinates of k are in the reciprocal axes of the conventional cell.", "The remaining notes are on the crystal's structure and ground state.", "In a crystal of molecules, the gap in r²SCAN+rVV10 was typically 35 to 45% narrower than by G₀W₀ in our tests."], "structure": {"cell": {"a": 5.711, "b": 6.075, "c": 11.958, "alpha": 78.42, "beta": 85.33, "gamma": 68.93}, "sites": [["C", "2i", 0.0184, 0.2127, 0.1856], ["C", "2i", 0.2046, 0.7987, 0.9757], ["C", "2i", 0.2229, 0.9575, 0.0547], ["C", "2i", 0.2133, 0.6626, 0.7509], ["C", "2i", 0.2603, 0.43, 0.7349], ["C", "2i", 0.3849, 0.7718, 0.7033], ["C", "2i", 0.3819, 0.5851, 0.3655], ["C", "2i", 0.4077, 0.3529, 0.3563], ["H", "2i", 0.1575, 0.6459, 0.026], ["H", "2i", 0.091, 0.3499, 0.1364], ["H", "2i", 0.1649, 0.0954, 0.2465], ["H", "2i", 0.1342, 0.3346, 0.7708], ["H", "2i", 0.364, 0.8537, 0.1197], ["H", "2i", 0.2845, 0.1011, 0.0041], ["H", "2i", 0.2717, 0.2736, 0.3951], ["H", "2i", 0.3869, 0.7251, 0.9345], ["H", "2i", 0.3587, 0.9533, 0.7121], ["N", "2i", 0.0162, 0.9364, 0.8887], ["N", "2i", 0.4595, 0.3069, 0.6774], ["Cl", "2i", 0.1205, 0.7531, 0.4368]], "relaxed_in": "r²SCAN+rVV10", "starting_structure": "a measured one from the Crystallography Open Database"}, "values": {"r²SCAN_gap_without_the_coupling_eV": 3.14, "r²SCAN_gap_with_the_coupling_eV": 3.14, "valence_top_at": "near k = (0.15, 0.31, 0.5)", "conduction_bottom_at": "zone-boundary point k = (0.5, 0, 0.5)", "valence_spin_splitting_meV": 0, "valence_spin_splitting_coefficient_α_eV_Å": 0, "conduction_spin_splitting_meV": 0, "conduction_spin_splitting_coefficient_α_eV_Å": 0}, "ground_state": {"method": "r²SCAN+rVV10", "program": "dft", "energy_above_hull_meV_per_atom": 263, "magnetic_order": "none"}, "notes_on_the_results": {"notes": ["Without the coupling, neither edge is a threefold level that lies clear of the other bands, so no split-off energy is given.", "The remaining notes are on the crystal's structure and ground state.", "Its volume ends 8% smaller than in the measured structure from which it began. The calculation leaves out thermal and zero-point expansion."]}, "run_times": {"this_property": ["r²SCAN single point, 2 runs (40 atoms): 4 s (24 k-points) and 10 s (120 k-points) on 16 vCPUs (AMD EPYC).", "r²SCAN single point with band energies, 2 runs (40 atoms, 24 k-points): 6 s (bands at 38 k-points) and 13 s (bands at 108 k-points) on 16 vCPUs (AMD EPYC).", "r²SCAN+SOC single point with band energies (40 atoms, 24 k-points, with a search for the band edges over many further k-points): 14 s on 16 vCPUs (AMD EPYC).", "Together these used 13 vCPU-minutes."]}}